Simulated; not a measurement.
{"what": "Modifying a surface, as before an etch: added I, on bare Ir(111)", "coverage": "3 I atoms in the cell, which is 3.9 per nm², or 1/4 for each (1×1) cell of the unreconstructed face", "series": "The coverage changes, through 1, 3, 4, 6 and 9 in the cell.", "method": "Plane-wave PAW DFT in our DFT code, with a smooth cutoff centred on 570 eV, a shifted 4×4 mesh, a dipole correction, and Gaussian smearing of 0.2 eV, extrapolated to zero. Slabs and gases were relaxed in r²SCAN+rVV10. RPBE and rev-vdW-DF2 are single points on the r²SCAN+rVV10 structures and lattice, and of those only rev-vdW-DF2 has dispersion. The cell keeps the untreated lattice, so a modified layer can be strained. Energies have no zero-point, thermal or spin–orbit terms, and none is a barrier. Each slab's energy had a search for lower electronic states, spin-polarised ones included. Each gas is the lowest of a few shapes, in each functional's own lowest spin, which needn't be the measured ground state.", "starting_surface": "Ir₆₀, over 76.4 Å². The slab was cut from the bulk crystal, with 5 atomic layers. The lowest 2 are held at the bulk's places.", "search": "Basin hopping with short anneals, on the learned potentials PET-MAD-XS and PET-MAD-S (1.6), which have no spin, tried 8,378 structures, with the added atoms on the surface, in its bonds and beneath it. The lowest structures with other added elements were also tried here, first on a learned potential. The surface's own atoms could move, but none was added or lost. A structure didn't count if a molecule had come off, if two like added atoms had bonded, if one lay among the held atoms, or if it stood over 6 Å above the starting top. DFT calculated 8 of them and relaxed 5, with PET-MAD-S choosing the optimiser's steps. DFT ranked them without spin, apart from the few that had a search for lower states. The lowest in this cell needn't be the real surface's form, nor one that it can reach.", "known_errors": "This kind's check against measurements passed for structures, and missed for energies and levels. In r²SCAN+rVV10, 25 bond lengths of adatoms on metals, Si and Ge were off by a mean 1.3% (0.03 Å), and the commonest site was right in all 30 layers, though for I on Ni(100) the lowest structure was a rebuilt one, and not the measured overlayer. It overbound H, O, Cl and I on metals by a mean 12% of the bond to the free atom (0.41 eV in 14 cases, against a mark of 8%), and by 28% in the four with a halogen. On those 14, rev-vdW-DF2 erred by 12% and RPBE by 5%. They take the lowest calculated coverage, which can be below the measured one. In r²SCAN+rVV10, eight changes of a work function, ionisation energy or electron affinity were off by a mean 38% (0.51 eV, against a mark of 25%), and 11 of 12 measured signs were right. The largest error was 87% (2.6 eV), for O on diamond, where the search found a rebuilt layer that the real surface needn't have. Against nine measured enthalpies of reactions among main-group gases, the bare electronic energies were off by a mean 2% (0.16 eV) in r²SCAN+rVV10, 8% in RPBE, 5% in rev-vdW-DF2 and 2% in HSE06. Against four of tungsten's fluorides, which also lack spin–orbit coupling, r²SCAN+rVV10 overbound by a mean 7% (0.9 eV). Removal energies haven't been checked against measurements, and aren't etch rates. They can jump by several eV between coverages, with how well the hole heals. Of about 1,600 whose remaining atoms another calculation also reached, a fifth were over 10% lower with the rest in its lowest known form. RPBE's removal energies can be far below the others'. In one test each on Si, TiN and HfO₂, relaxing the slabs in RPBE at its own volume raised them by 1, 5 and 19% (up to 0.65 eV), which closed under a fifth of that difference. A second search, twice as hard and from another seed, ended over 0.05 eV a cell above or below the first in 3 of 78 plain overlayers, and in 33 of 76 rebuilt layers. Those 33 differed by a median 3% of the mean reaction energy (0.04 eV), and four by over 10%. On the same structures and one k-point, VASP differed from our DFT code by a mean 0.7% in both 173 reaction energies (0.01 eV) and 100 removal energies (0.03 eV).", "lowest_structure_in_r²SCAN+rVV10": "The added atoms lie on the surface, and break none of its back bonds.", "reaction_energies_eV (negative is downhill)": [{"reaction": "1/2 I₂(g) → I(surface)", "mean_from_the_starting_surface": {"r²SCAN+rVV10": -2.17, "RPBE": -1.2, "rev-vdW-DF2": -1.87}, "methods_on_its_sign": "they agree", "mean_from_1_to_3_in_the_cell": {"r²SCAN+rVV10": -2.12, "RPBE": -1.14, "rev-vdW-DF2": -1.82}}, {"reaction": "I(g) → I(surface)", "mean_from_the_starting_surface": {"r²SCAN+rVV10": -3.22, "RPBE": -2.2, "rev-vdW-DF2": -2.99}, "methods_on_its_sign": "they agree"}, {"reaction": "HI(g) → I(surface) + 1/2 H₂(g)", "mean_from_the_starting_surface": {"r²SCAN+rVV10": -2.13, "RPBE": -1.17, "rev-vdW-DF2": -1.86}, "methods_on_its_sign": "they agree"}], "taking_off_an_atom": {"about": "The energy to take one atom of the surface into the gas, alone or with ligands from within 5 Å. PET-MAD-S ranked up to 12 unlike atoms that have enough within that reach, mostly with only their own and the nearest others, and DFT relaxed what the easiest of those left behind. That had no further search, so each value is an upper bound on its reaction's energy in this cell. A lone atom was taken from a modified site. Bonds and moves are net changes, since a like atom can drop into the hole. Only these products were tried.", "from_this_surface": [{"leaves_as": "Ir(g)", "its_unpaired_electrons_in_r²SCAN+rVV10": 3, "energy_eV": {"r²SCAN+rVV10": 8.7, "RPBE": 7.29, "rev-vdW-DF2": 8.7}, "methods_on_the_sign": "they agree", "bonds_cut": {"Ir–Ir": 9, "Ir–I": 1}, "atoms_tried": 1, "largest_move_of_the_rest_Å": 0.19}, {"leaves_as": "IrI₃(g)", "its_unpaired_electrons_in_r²SCAN+rVV10": 2, "energy_eV": {"r²SCAN+rVV10": 10.17, "RPBE": 6.55, "rev-vdW-DF2": 9.23}, "methods_on_the_sign": "they agree", "bonds_cut": {"Ir–Ir": 9, "Ir–I": 9}, "its_ligands": "It had none of its 3 ligands, and took 3 from other atoms.", "atoms_tried": 2, "largest_move_of_the_rest_Å": 0.1}], "from_the_starting_surface": [{"leaves_as": "Ir(g)", "its_unpaired_electrons_in_r²SCAN+rVV10": 3, "energy_eV": {"r²SCAN+rVV10": 9.39, "RPBE": 8.04, "rev-vdW-DF2": 9.35}, "methods_on_the_sign": "they agree", "bonds_cut": {"Ir–Ir": 9}, "atoms_tried": 1, "largest_move_of_the_rest_Å": 0.05}]}, "the_modified_layer": {"about": "All in r²SCAN+rVV10, as means over each group. For the surface's own atoms, two numbers are the values before and after the modification. Bonds are judged by distance. A back bond joins two of the starting surface's atoms, other than H and terminal groups, and counts as broken once it's 25% longer or another atom has gone into it. ICOHP (more negative for a stronger covalent bond, and not a bond energy) and the bond order ICOBI come from our DFT code's own, still provisional projection, and compare only between bonds of the same elements. Bader's charges are left out where their basins are in doubt. Löwdin's depend on the projection, and show only trends.", "added_atoms": [{"atoms": "3 I, bonded to 3 Ir, in an fcc hollow", "height_over_those_Å": 2.21, "Bader_charge_e": -0.04, "Löwdin_charge_e": 0.04, "I–Ir": {"length_Å": 2.731, "ICOHP_eV": -1.72, "ICOBI": 0.3}}], "lowest_and_highest_added_atom_over_the_starting_top_Å": [2.22, 2.22], "mean_distance_to_the_nearest_like_added_atom_Å": {"I": 4.69}, "the_surface's_atoms": [{"atoms": "9 Ir, bonded to 1 I of the added atoms", "rise_Å": 0.01, "Bader_charge_e": [-0.07, -0.04], "change_of_Löwdin_charge_e": 0.01, "back_bonds_an_atom": {"before": 9.0, "kept": 9.0}, "kept_back_bonds": {"to": "Ir", "length_Å": [2.699, 2.707], "ICOHP_eV": [-1.53, -1.47], "ICOBI": [0.277, 0.255]}}], "broken_back_bonds_in_the_cell": 0}, "levels_eV": {"work_function_before_and_after": {"r²SCAN+rVV10": [5.65, 4.19], "RPBE": [5.36, 3.96], "rev-vdW-DF2": [5.77, 4.26]}, "its_change": {"r²SCAN+rVV10": -1.46, "RPBE": -1.4, "rev-vdW-DF2": -1.5}}, "other_structures": {"others_that_r²SCAN+rVV10_relaxed_to_within_0.01_to_0.2_eV_a_cell": 3, "some_with_other_sites_or_bonds (which needn't be the next lowest)": [{"r²SCAN+rVV10_energy_above_this_one_eV_a_cell": 0.14, "added_atoms": "2 I bonded to 3 Ir, in an hcp hollow; 1 I bonded to 3 Ir, in an fcc hollow. Broken bonds of the surface's own: 0."}, {"r²SCAN+rVV10_energy_above_this_one_eV_a_cell": 1.64, "added_atoms": "3 I bonded to 3 Ir. Broken bonds of the surface's own: 24. New ones: 24."}]}, "structure": {"about": "Relaxed in r²SCAN+rVV10, in Cartesian Å, and without its 36 deepest atoms.", "cell": [[9.391, 0.0, 0.0], [-4.695, 8.133, 0.0], [0.0, 0.0, 28.0]], "added": ["I 4.71 5.41 13.02", "I 2.33 1.36 13.02", "I 0.01 5.44 13.02"], "others": ["Ir -0.82 4.01 10.82", "Ir 3.88 6.83 10.82", "Ir 3.98 1.36 10.82", "Ir 3.91 4.04 10.80", "Ir -3.15 8.12 10.80", "Ir -3.11 5.41 10.80", "Ir 1.54 2.72 10.80", "Ir 1.59 5.43 10.80", "Ir -0.78 6.80 10.80", "Ir 6.28 0.03 10.78", "Ir 8.58 1.36 10.78", "Ir 6.28 2.69 10.78", "Ir 3.14 2.72 8.64", "Ir -3.91 6.79 8.64", "Ir -1.58 5.42 8.64", "Ir 0.79 4.06 8.64", "Ir -1.56 8.12 8.64", "Ir 3.12 5.42 8.64", "Ir 5.47 1.36 8.63", "Ir 3.14 8.12 8.63", "Ir -1.56 2.72 8.63", "Ir 0.78 6.77 8.61", "Ir 5.47 4.07 8.61", "Ir 0.79 1.36 8.61"]}, "run_times": ["r²SCAN+rVV10 relaxation of the starting surface in our DFT code, with other functionals' single points (60 atoms): 1,848 s on 16 vCPUs (AMD EPYC).", "r²SCAN+rVV10 relaxations of a gas in our DFT code, with other functionals' single points, 6 runs (1 to 4 atoms): 29 to 2,620 s each on 8 vCPUs (AMD EPYC).", "relaxations with the treatment undone, on the learned potential PET-MAD-S (1.6): 31 s on 32 vCPUs (Intel Xeon).", "r²SCAN+rVV10 relaxations of the surfaces that products leave behind, in our DFT code, with other functionals' single points, 2 runs (59 to 62 atoms): 1,747 to 5,982 s each on 32 vCPUs (Intel Xeon).", "basin hopping on the learned potentials PET-MAD-XS and PET-MAD-S (1.6), 2 runs (63 atoms): 619 to 645 s each on 16 vCPUs (Intel Xeon).", "r²SCAN+rVV10 relaxations of a coverage's candidates in our DFT code, with other functionals' single points (63 atoms): 2,870 s on 32 vCPUs (AMD EPYC).", "relaxations with a learned potential, and not DFT (63 atoms): 1 s on one shared H100."]}